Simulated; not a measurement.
{"material": "PtIn₂ on InGaP₂(110)", "family": "metallic compounds on III–V and II–VI semiconductors", "design": {"semiconductor": "InGaP2", "face": "(110)", "contact": "PtIn2"}, "name": "PtIn₂ on InGaP₂(110)", "semiconductor": "InGaP2", "semiconductor_face": "(110)", "contact": "PtIn2", "contact_structure": "relaxed from COD 9009697", "contact_space_group": "Fm-3m", "spin": "none, so any magnetic order is left out", "terminating_element": null, "segregated_element": null, "method": "Periodic cells of alternating semiconductor and contact, each with two interfaces and its own orientation of the contact, which takes the strain. The learned potential PET-MAD chose each cell's endings and arrangement. Our DFT code then relaxed all but the semiconductor's middle in r²SCAN (PAW, 480 eV). A barrier joins r²SCAN's Fermi level to the bulk's HSE06 band edges through the electrostatic potential in that middle, with spin–orbit coupling in the valence edge. It and the interface energy are means of the cell's two interfaces. The interface energy is against the bulk semiconductor and the strained contact, whose strain energy is the learned potential's, at the chemical potentials given, which are in the middle of any range that is left free, and against the pure element for any added atoms. That with no reservoir has each cell at the potentials that favour it least, of those that the two crystals allow with the difference between the two mixed elements held as given. A relaxation has settled once its forces are under 0.12 eV/Å and the next step promises under 0.03 eV, or once they are under 0.35 eV/Å and two steps have gained under 0.03 eV.", "check_against_measurements": {"summary": "This method failed its comparison with measurements on such contacts. Against 47 published barriers of cleanly laid contacts on III–V crystals, nearly all pure metals and two on an antimony-covered face, it was 0.30 eV off (root mean square), and 0.19 eV too low on average. The difference between two contacts on one crystal was 0.22 eV off, which is worse than the 0.17 eV of predicting none, though the difference between two semiconductors under one metal did beat that. These compounds, the ordered alloys and interface energies are unchecked. So these values are this method's, and aren't known to be a real contact's.", "properties": {}}, "notes": ["every interface is clean and at 0 K; the search lets the outer 3 to 4 Å of each crystal mix, which for a reactive metal can take up most or all of the contact, as that may be only 11 Å thick", "the search is short and can miss the lowest arrangement, and the barriers have no image lowering or band bending", "the k-mesh is shifted to leave out the zone's centre, so states at a band's very edge aren't sampled; a negative barrier means that the Fermi level lies in the band, and its size is rough", "VASP supplied the band edges' small steps from the k-mesh to the true extrema, and the spin–orbit shift", "the two mixed elements' chemical potentials differ as the energies of formation of InP and GaP do, or as nearly as the contact allows", "InGaP₂ is an ordered crystal, which stands for the alloy with equal parts"], "electron_barrier_eV": 1.02, "hole_barrier_eV": 0.71, "hse06_band_gap_eV": 1.73, "interface_energy_J_per_m2": 0.81, "interface_energy_with_no_reservoir_J_per_m2": 0.86, "values_are": "means over the cells", "cells_without_a_result": 0, "barrier_standard_error_eV": 0.1, "barrier_standard_error_is": "from the 0.14 eV by which such a contact's cells usually scatter", "chemical_potentials_against_the_elements_eV": {"In": -0.35, "Ga": -0.64, "P": -0.35, "Pt": -1.13}, "cells": [{"contact_face": "(111)", "contact_strains_percent": [2.1, 0.9], "area_angstrom2": 91.5, "formula": "Ga24In70P51Pt20", "electron_barrier_eV": 1.03, "hole_barrier_eV": 0.7, "interface_energy_J_per_m2": 0.78, "k_mesh": [4, 2, 1], "largest_force_eV_per_angstrom": 0.039, "relaxation_settled": true, "thickest_mixed_layer_angstrom": 0.0, "contact_atoms": 60, "contact_atoms_over_3.6_angstrom_from_the_semiconductors": 41, "structure_from_the_learned_potential": {"lattice_angstrom": [[-8.004, 0.0, 0.0], [-4.002, -11.427, 0.0], [-0.765, -2.755, 41.185]], "species": ["In", "In", "In", "In", "In", "Pt", "Pt", "Pt", "Pt", "Pt", "In", "In", "In", "In", "In", "In", "In", "In", "In", "In", "P", "P", "P", "P", "P", "P", "P", "Ga", "Ga", "Ga", "Ga", "In", "In", "In", "In", "P", "P", "P", "P", "Ga", "P", "Ga", "P", "Ga", "P", "Ga", "P", "P", "In", "P", "In", "P", "In", "P", "In", "Ga", "P", "Ga", "P", "Ga", "P", "Ga", "P", "P", "In", "P", "In", "P", "In", "P", "In", "Ga", "P", "Ga", "P", "Ga", "P", "Ga", "P", "P", "In", "P", "In", "P", "In", "P", "In", "Ga", "P", "Ga", "P", "Ga", "P", "Ga", "P", "P", "P", "P", "P", "In", "In", "In", "In", "Ga", "Ga", "Ga", "Ga", "P", "P", "P", "P", "P", "P", "In", "P", "P", "In", "In", "In", "In", "In", "In", "In", "In", "In", "Pt", "Pt", "Pt", "Pt", "Pt", "In", "In", "In", "In", "In", "In", "In", "In", "In", "In", "Pt", "Pt", "Pt", "Pt", "Pt", "In", "In", "In", "In", "In", "In", "In", "In", "In", "In", "Pt", "Pt", "Pt", "Pt", "Pt", "In", "In", "In", "In", "In"], "cartesian_positions_angstrom": [[-2.836, -5.357, -15.994], [-6.95, -7.612, -15.986], [-10.96, -10.032, -15.936], [-6.917, -2.984, -15.94], [-2.765, -0.772, -15.885], [-5.592, -5.259, -15.187], [-9.6, -7.771, -15.102], [-5.496, -0.815, -15.01], [-1.463, -3.136, -14.952], [-5.62, -9.826, -14.866], [-4.217, -7.531, -14.465], [-4.102, -3.067, -14.31], [-8.258, -9.994, -14.219], [-8.225, -5.499, -14.197], [-8.222, -0.652, -14.101], [-5.482, -4.966, -12.514], [-6.04, -8.852, -12.253], [-1.607, -3.262, -12.259], [-9.863, -8.317, -12.225], [-5.142, -1.232, -12.235], [-7.8, -6.859, -11.922], [-7.742, -1.502, -11.748], [-4.093, -7.134, -11.745], [-10.052, -10.003, -10.164], [-6.094, -10.216, -10.109], [-1.963, -4.459, -10.022], [-5.913, -4.426, -10.018], [-4.122, -0.036, -10.025], [-8.026, 0.024, -9.999], [-7.911, -5.722, -9.863], [-3.967, -5.779, -9.765], [-6.023, -8.65, -8.076], [-9.984, -8.615, -8.043], [-1.992, -2.84, -8.043], [-5.995, -2.818, -8.025], [-4.003, -1.284, -8.008], [-7.999, -1.275, -7.994], [-7.992, -7.063, -7.944], [-3.998, -7.123, -7.879], [-8.004, -5.714, -6.003], [-10.005, -10.119, -6.003], [-4.002, -5.714, -6.003], [-6.003, -10.119, -6.003], [-4.002, 0.0, -6.003], [-6.003, -4.406, -6.003], [0.0, 0.0, -6.003], [-2.001, -4.406, -6.003], [-8.004, -7.021, -4.002], [-10.005, -8.57, -4.002], [-4.002, -7.021, -4.002], [-6.003, -8.57, -4.002], [-4.002, -1.308, -4.002], [-6.003, -2.857, -4.002], [-8.004, -1.308, -4.002], [-2.001, -2.857, -4.002], [-8.004, -5.714, -2.001], [-10.005, -10.119, -2.001], [-4.002, -5.714, -2.001], [-6.003, -10.119, -2.001], [-4.002, 0.0, -2.001], [-6.003, -4.406, -2.001], [0.0, 0.0, -2.001], [-2.001, -4.406, -2.001], [-8.004, -7.021, 0.0], [-10.005, -8.57, 0.0], [-4.002, -7.021, 0.0], [-6.003, -8.57, 0.0], [-4.002, -1.308, 0.0], [-6.003, -2.857, 0.0], [-8.004, -1.308, 0.0], [-2.001, -2.857, 0.0], [-8.004, -5.714, 2.001], [-10.005, -10.119, 2.001], [-4.002, -5.714, 2.001], [-6.003, -10.119, 2.001], [-4.002, 0.0, 2.001], [-6.003, -4.406, 2.001], [0.0, 0.0, 2.001], [-2.001, -4.406, 2.001], [-8.004, -7.021, 4.002], [-10.005, -8.57, 4.002], [-4.002, -7.021, 4.002], [-6.003, -8.57, 4.002], [-4.002, -1.308, 4.002], [-6.003, -2.857, 4.002], [-8.004, -1.308, 4.002], [-2.001, -2.857, 4.002], [-8.004, -5.714, 6.003], [-10.005, -10.119, 6.003], [-4.002, -5.714, 6.003], [-6.003, -10.119, 6.003], [-4.002, 0.0, 6.003], [-6.003, -4.406, 6.003], [0.0, 0.0, 6.003], [-2.001, -4.406, 6.003], [-4.021, -7.089, 7.901], [-7.993, -7.031, 7.984], [-4.01, -1.312, 7.98], [-8.0, -1.295, 8.003], [-2.002, -2.82, 7.963], [-9.996, -8.586, 8.046], [-6.006, -2.887, 8.079], [-6.02, -8.629, 8.073], [-4.029, -5.802, 9.845], [-8.01, -5.702, 9.946], [-3.994, -0.029, 9.973], [-8.025, 0.014, 10.01], [-2.048, -4.428, 9.927], [-9.989, -10.179, 10.023], [-5.967, -4.444, 10.127], [-6.029, -10.076, 10.173], [-3.923, -7.301, 11.723], [-7.951, -1.484, 11.844], [-2.112, -2.719, 11.875], [-8.226, -6.955, 11.957], [-4.058, -1.149, 12.041], [-5.935, -3.02, 12.31], [-9.95, -9.062, 12.297], [-6.151, -8.503, 12.306], [-2.419, -5.564, 12.831], [-7.61, -10.709, 14.073], [-7.558, -5.872, 14.318], [-7.658, -1.1, 14.358], [-3.696, -8.003, 14.6], [-3.596, -3.492, 14.643], [-10.189, -10.216, 14.934], [-6.285, -3.538, 15.004], [-6.339, -8.336, 15.068], [-2.257, -1.285, 15.414], [-2.257, -5.818, 15.495], [-5.028, -1.165, 16.043], [-8.82, -3.536, 16.124], [-8.862, -8.107, 16.098], [-4.909, -10.442, 16.09], [-5.049, -5.824, 16.125], [-2.295, -5.807, 18.156], [-6.266, -3.516, 17.88], [-2.304, -1.273, 18.09], [-10.287, -10.367, 17.825], [-6.288, -8.135, 17.9], [-8.954, -8.118, 18.863], [-4.979, -5.842, 18.868], [-8.924, -3.523, 18.905], [-4.972, -1.231, 18.822], [-4.94, -10.412, 18.836], [-3.658, -3.529, 19.767], [-7.579, -1.234, 19.736], [-7.629, -10.384, 19.705], [-3.628, -8.144, 19.715], [-7.592, -5.825, 19.73], [-8.972, -8.089, 21.61], [-4.941, -5.809, 21.623], [-8.982, -3.527, 21.65], [-4.96, -1.268, 21.599], [-4.982, -10.418, 21.594], [-7.644, -10.401, 22.446], [-3.621, -8.122, 22.454], [-7.622, -5.803, 22.477], [-3.611, -3.531, 22.536], [-7.642, -1.267, 22.496], [-2.284, -5.829, 23.424], [-6.259, -3.535, 23.402], [-2.314, -1.224, 23.47], [-10.305, -10.412, 23.33], [-6.294, -8.106, 23.295]]}, "structure_relaxed_in_r2scan": {"lattice_angstrom": [[-8.004, 0.0, 0.0], [-4.002, -11.427, 0.0], [-0.708, -2.754, 41.183]], "species": ["In", "In", "In", "In", "In", "Pt", "Pt", "Pt", "Pt", "Pt", "In", "In", "In", "In", "In", "In", "In", "In", "In", "In", "P", "P", "P", "P", "P", "P", "P", "Ga", "Ga", "Ga", "Ga", "In", "In", "In", "In", "P", "P", "P", "P", "Ga", "P", "Ga", "P", "Ga", "P", "Ga", "P", "P", "In", "P", "In", "P", "In", "P", "In", "Ga", "P", "Ga", "P", "Ga", "P", "Ga", "P", "P", "In", "P", "In", "P", "In", "P", "In", "Ga", "P", "Ga", "P", "Ga", "P", "Ga", "P", "P", "In", "P", "In", "P", "In", "P", "In", "Ga", "P", "Ga", "P", "Ga", "P", "Ga", "P", "P", "P", "P", "P", "In", "In", "In", "In", "Ga", "Ga", "Ga", "Ga", "P", "P", "P", "P", "P", "P", "In", "P", "P", "In", "In", "In", "In", "In", "In", "In", "In", "In", "Pt", "Pt", "Pt", "Pt", "Pt", "In", "In", "In", "In", "In", "In", "In", "In", "In", "In", "Pt", "Pt", "Pt", "Pt", "Pt", "In", "In", "In", "In", "In", "In", "In", "In", "In", "In", "Pt", "Pt", "Pt", "Pt", "Pt", "In", "In", "In", "In", "In"], "cartesian_positions_angstrom": [[-2.847, -5.369, -16.007], [-6.967, -7.636, -15.983], [-10.972, -10.043, -15.954], [-6.948, -3.013, -15.969], [-2.79, -0.796, -15.88], [-5.577, -5.27, -15.197], [-9.607, -7.78, -15.11], [-5.528, -0.831, -15.049], [-1.496, -3.144, -14.952], [-5.627, -9.85, -14.866], [-4.223, -7.55, -14.495], [-4.141, -3.08, -14.339], [-8.283, -10.018, -14.211], [-8.221, -5.511, -14.217], [-8.226, -0.668, -14.121], [-5.491, -4.987, -12.511], [-6.034, -8.844, -12.262], [-1.551, -3.295, -12.271], [-9.858, -8.331, -12.236], [-5.134, -1.262, -12.256], [-7.8, -6.866, -11.91], [-7.733, -1.504, -11.756], [-4.089, -7.146, -11.731], [-10.052, -10.001, -10.162], [-6.095, -10.214, -10.114], [-1.959, -4.46, -10.017], [-5.904, -4.423, -10.004], [-4.132, -0.048, -10.046], [-8.026, 0.025, -10.009], [-7.903, -5.718, -9.86], [-3.963, -5.781, -9.762], [-6.019, -8.651, -8.081], [-9.978, -8.612, -8.044], [-1.993, -2.837, -8.042], [-5.992, -2.812, -8.017], [-4.003, -1.282, -8.006], [-7.998, -1.273, -7.997], [-7.985, -7.066, -7.94], [-3.995, -7.125, -7.876], [-8.004, -5.714, -6.003], [-10.005, -10.119, -6.003], [-4.002, -5.714, -6.003], [-6.003, -10.119, -6.003], [-4.002, 0.0, -6.003], [-6.003, -4.406, -6.003], [0.0, 0.0, -6.003], [-2.001, -4.406, -6.003], [-8.004, -7.021, -4.002], [-10.005, -8.57, -4.002], [-4.002, -7.021, -4.002], [-6.003, -8.57, -4.002], [-4.002, -1.308, -4.002], [-6.003, -2.857, -4.002], [-8.004, -1.308, -4.002], [-2.001, -2.857, -4.002], [-8.004, -5.714, -2.001], [-10.005, -10.119, -2.001], [-4.002, -5.714, -2.001], [-6.003, -10.119, -2.001], [-4.002, 0.0, -2.001], [-6.003, -4.406, -2.001], [0.0, 0.0, -2.001], [-2.001, -4.406, -2.001], [-8.004, -7.021, 0.0], [-10.005, -8.57, 0.0], [-4.002, -7.021, 0.0], [-6.003, -8.57, 0.0], [-4.002, -1.308, 0.0], [-6.003, -2.857, 0.0], [-8.004, -1.308, 0.0], [-2.001, -2.857, 0.0], [-8.004, -5.714, 2.001], [-10.005, -10.119, 2.001], [-4.002, -5.714, 2.001], [-6.003, -10.119, 2.001], [-4.002, 0.0, 2.001], [-6.003, -4.406, 2.001], [0.0, 0.0, 2.001], [-2.001, -4.406, 2.001], [-8.004, -7.021, 4.002], [-10.005, -8.57, 4.002], [-4.002, -7.021, 4.002], [-6.003, -8.57, 4.002], [-4.002, -1.308, 4.002], [-6.003, -2.857, 4.002], [-8.004, -1.308, 4.002], [-2.001, -2.857, 4.002], [-8.004, -5.714, 6.003], [-10.005, -10.119, 6.003], [-4.002, -5.714, 6.003], [-6.003, -10.119, 6.003], [-4.002, 0.0, 6.003], [-6.003, -4.406, 6.003], [0.0, 0.0, 6.003], [-2.001, -4.406, 6.003], [-4.021, -7.093, 7.897], [-7.999, -7.032, 7.985], [-4.018, -1.313, 7.976], [-8.0, -1.293, 8.007], [-2.006, -2.813, 7.956], [-9.997, -8.588, 8.052], [-6.01, -2.889, 8.082], [-6.025, -8.628, 8.073], [-4.03, -5.8, 9.834], [-8.024, -5.701, 9.95], [-3.987, -0.036, 9.973], [-8.024, 0.012, 10.016], [-2.053, -4.419, 9.915], [-9.984, -10.173, 10.042], [-5.972, -4.446, 10.126], [-6.028, -10.075, 10.174], [-3.934, -7.312, 11.696], [-7.942, -1.496, 11.845], [-2.106, -2.74, 11.895], [-8.243, -6.96, 11.956], [-4.062, -1.176, 12.019], [-5.931, -3.035, 12.322], [-9.96, -9.061, 12.331], [-6.156, -8.504, 12.332], [-2.461, -5.555, 12.83], [-7.62, -10.726, 14.066], [-7.571, -5.864, 14.323], [-7.674, -1.127, 14.371], [-3.683, -8.028, 14.656], [-3.595, -3.496, 14.674], [-10.208, -10.249, 14.966], [-6.292, -3.533, 15.018], [-6.332, -8.293, 15.1], [-2.26, -1.286, 15.408], [-2.285, -5.817, 15.499], [-5.031, -1.164, 16.048], [-8.83, -3.547, 16.147], [-8.86, -8.108, 16.099], [-4.934, -10.441, 16.096], [-5.054, -5.814, 16.119], [-2.282, -5.803, 18.177], [-6.267, -3.513, 17.886], [-2.277, -1.276, 18.098], [-10.289, -10.382, 17.853], [-6.287, -8.13, 17.915], [-8.946, -8.127, 18.849], [-4.96, -5.82, 18.84], [-8.904, -3.519, 18.921], [-4.942, -1.243, 18.817], [-4.924, -10.386, 18.822], [-3.643, -3.522, 19.755], [-7.555, -1.221, 19.723], [-7.607, -10.381, 19.708], [-3.612, -8.127, 19.715], [-7.566, -5.83, 19.71], [-8.96, -8.116, 21.616], [-4.93, -5.822, 21.615], [-8.995, -3.535, 21.657], [-4.959, -1.266, 21.618], [-4.978, -10.396, 21.584], [-7.62, -10.402, 22.464], [-3.592, -8.118, 22.46], [-7.622, -5.822, 22.45], [-3.633, -3.526, 22.541], [-7.646, -1.256, 22.482], [-2.266, -5.82, 23.41], [-6.268, -3.547, 23.364], [-2.297, -1.23, 23.45], [-10.278, -10.413, 23.32], [-6.266, -8.103, 23.277]]}}, {"contact_face": "(110)", "contact_strains_percent": [3.0, 2.1], "area_angstrom2": 91.5, "formula": "Ga24In70P52Pt21", "electron_barrier_eV": 1.01, "hole_barrier_eV": 0.72, "interface_energy_J_per_m2": 0.84, "k_mesh": [4, 2, 1], "largest_force_eV_per_angstrom": 0.042, "relaxation_settled": true, "thickest_mixed_layer_angstrom": 0.0, "contact_atoms": 63, "contact_atoms_over_3.6_angstrom_from_the_semiconductors": 45, "structure_from_the_learned_potential": {"lattice_angstrom": [[8.004, 0.0, 0.0], [0.0, 11.427, 0.0], [3.983, -0.032, 41.789]], "species": ["Pt", "In", "In", "In", "In", "In", "Pt", "Pt", "In", "In", "In", "In", "Pt", "In", "Pt", "In", "In", "Pt", "P", "In", "P", "In", "In", "In", "P", "P", "P", "Ga", "P", "Ga", "P", "Ga", "P", "Ga", "In", "In", "In", "In", "P", "P", "P", "P", "Ga", "P", "Ga", "P", "Ga", "P", "Ga", "P", "P", "In", "P", "In", "P", "In", "P", "In", "Ga", "P", "Ga", "P", "Ga", "P", "Ga", "P", "P", "In", "P", "In", "P", "In", "P", "In", "Ga", "P", "Ga", "P", "Ga", "P", "Ga", "P", "P", "In", "P", "In", "P", "In", "P", "In", "Ga", "P", "Ga", "P", "Ga", "P", "Ga", "P", "P", "P", "P", "P", "In", "In", "In", "In", "Ga", "P", "Ga", "P", "Ga", "P", "Ga", "P", "P", "P", "In", "In", "In", "P", "In", "P", "Pt", "In", "In", "Pt", "In", "Pt", "In", "In", "In", "In", "Pt", "Pt", "In", "In", "In", "In", "In", "Pt", "In", "In", "In", "In", "In", "In", "Pt", "Pt", "Pt", "In", "In", "In", "In", "In", "In", "Pt", "Pt", "Pt", "In", "In", "In", "In", "In", "In", "Pt", "Pt", "Pt"], "cartesian_positions_angstrom": [[3.717, 8.171, -16.594], [3.769, 5.383, -16.556], [6.384, 7.132, -16.585], [3.681, 11.078, -16.482], [1.082, 9.187, -16.511], [6.456, 1.463, -16.471], [1.044, 0.555, -16.447], [6.464, 4.375, -16.45], [1.106, 3.442, -16.367], [4.899, 3.204, -14.66], [5.199, 9.258, -14.67], [2.312, 7.155, -14.437], [7.674, 8.158, -14.407], [2.359, 1.359, -14.215], [2.548, 4.443, -14.242], [7.791, 5.406, -14.2], [7.672, 11.14, -14.176], [4.988, 0.516, -14.01], [4.303, 10.391, -12.172], [2.21, 8.787, -12.13], [3.875, 4.378, -12.12], [5.755, 2.475, -12.012], [6.277, 8.565, -11.996], [1.815, 2.887, -11.889], [7.7, 4.223, -11.9], [0.175, 10.236, -11.822], [1.97, 7.053, -10.173], [3.942, 5.721, -10.138], [5.965, 7.011, -10.054], [7.948, 5.694, -10.044], [2.067, 1.295, -9.95], [4.069, 11.383, -9.982], [6.034, 1.267, -9.858], [0.063, 11.467, -9.838], [1.992, 8.496, -8.065], [5.987, 8.55, -8.024], [2.044, 2.889, -7.984], [6.005, 2.929, -7.968], [4.007, 4.474, -8.05], [0.034, 4.437, -8.004], [3.973, 10.077, -8.001], [0.009, 10.071, -7.945], [8.004, 0.0, -6.003], [6.003, 7.021, -6.003], [8.004, 5.714, -6.003], [6.003, 1.308, -6.003], [4.002, 0.0, -6.003], [2.001, 7.021, -6.003], [4.002, 5.714, -6.003], [2.001, 1.308, -6.003], [8.004, 10.119, -4.002], [6.003, 8.57, -4.002], [8.004, 4.406, -4.002], [6.003, 2.857, -4.002], [4.002, 10.119, -4.002], [2.001, 8.57, -4.002], [4.002, 4.406, -4.002], [2.001, 2.857, -4.002], [8.004, 0.0, -2.001], [6.003, 7.021, -2.001], [8.004, 5.714, -2.001], [6.003, 1.308, -2.001], [4.002, 0.0, -2.001], [2.001, 7.021, -2.001], [4.002, 5.714, -2.001], [2.001, 1.308, -2.001], [8.004, 10.119, 0.0], [6.003, 8.57, 0.0], [8.004, 4.406, 0.0], [6.003, 2.857, 0.0], [4.002, 10.119, 0.0], [2.001, 8.57, 0.0], [4.002, 4.406, 0.0], [2.001, 2.857, 0.0], [8.004, 0.0, 2.001], [6.003, 7.021, 2.001], [8.004, 5.714, 2.001], [6.003, 1.308, 2.001], [4.002, 0.0, 2.001], [2.001, 7.021, 2.001], [4.002, 5.714, 2.001], [2.001, 1.308, 2.001], [8.004, 10.119, 4.002], [6.003, 8.57, 4.002], [8.004, 4.406, 4.002], [6.003, 2.857, 4.002], [4.002, 10.119, 4.002], [2.001, 8.57, 4.002], [4.002, 4.406, 4.002], [2.001, 2.857, 4.002], [8.004, 0.0, 6.003], [6.003, 7.021, 6.003], [8.004, 5.714, 6.003], [6.003, 1.308, 6.003], [4.002, 0.0, 6.003], [2.001, 7.021, 6.003], [4.002, 5.714, 6.003], [2.001, 1.308, 6.003], [4.005, 10.066, 7.94], [7.969, 10.068, 7.995], [4.028, 4.431, 8.0], [8.001, 4.469, 8.047], [1.995, 2.924, 7.971], [6.038, 2.884, 7.987], [1.98, 8.545, 8.026], [5.986, 8.491, 8.067], [4.054, 11.462, 9.835], [2.018, 1.256, 9.855], [0.054, 11.371, 9.979], [6.059, 1.287, 9.948], [3.932, 5.686, 10.041], [1.948, 7.0, 10.052], [7.929, 5.711, 10.136], [5.958, 7.042, 10.173], [4.16, 10.231, 11.817], [3.683, 4.207, 11.892], [5.804, 2.872, 11.892], [2.264, 8.552, 11.992], [1.738, 2.459, 12.013], [7.869, 4.364, 12.118], [6.186, 8.773, 12.135], [0.284, 10.377, 12.169], [0.975, 0.493, 14.007], [3.656, 11.105, 14.184], [3.783, 5.386, 14.196], [6.54, 4.421, 14.239], [6.348, 1.332, 14.207], [3.666, 8.142, 14.401], [6.311, 7.132, 14.433], [1.18, 9.228, 14.664], [0.882, 3.176, 14.667], [5.102, 3.417, 16.362], [2.456, 4.35, 16.448], [5.038, 0.529, 16.446], [2.444, 1.436, 16.468], [5.076, 9.16, 16.512], [7.674, 11.054, 16.478], [2.374, 7.107, 16.58], [7.762, 5.359, 16.556], [7.711, 8.145, 16.597], [3.783, 5.278, 18.685], [6.395, 1.524, 18.649], [1.103, 9.175, 18.727], [6.322, 7.146, 18.737], [1.049, 3.355, 18.658], [3.692, 10.986, 18.688], [6.399, 4.31, 18.717], [1.045, 0.552, 18.695], [3.72, 8.15, 18.746], [7.776, 5.31, 20.894], [2.415, 1.509, 20.895], [5.112, 9.168, 20.895], [2.34, 7.123, 20.892], [5.015, 3.336, 20.891], [7.682, 11.01, 20.892], [2.39, 4.318, 20.893], [5.054, 0.542, 20.894], [7.73, 8.154, 20.895], [3.778, 5.273, 23.104], [6.389, 1.523, 23.139], [1.096, 9.173, 23.064], [6.316, 7.142, 23.049], [1.043, 3.352, 23.125], [3.688, 10.982, 23.097], [6.394, 4.307, 23.07], [1.039, 0.548, 23.094], [3.714, 8.146, 23.043]]}, "structure_relaxed_in_r2scan": {"lattice_angstrom": [[8.004, 0.0, 0.0], [0.0, 11.427, 0.0], [4.004, -0.017, 41.815]], "species": ["Pt", "In", "In", "In", "In", "In", "Pt", "Pt", "In", "In", "In", "In", "Pt", "In", "Pt", "In", "In", "Pt", "P", "In", "P", "In", "In", "In", "P", "P", "P", "Ga", "P", "Ga", "P", "Ga", "P", "Ga", "In", "In", "In", "In", "P", "P", "P", "P", "Ga", "P", "Ga", "P", "Ga", "P", "Ga", "P", "P", "In", "P", "In", "P", "In", "P", "In", "Ga", "P", "Ga", "P", "Ga", "P", "Ga", "P", "P", "In", "P", "In", "P", "In", "P", "In", "Ga", "P", "Ga", "P", "Ga", "P", "Ga", "P", "P", "In", "P", "In", "P", "In", "P", "In", "Ga", "P", "Ga", "P", "Ga", "P", "Ga", "P", "P", "P", "P", "P", "In", "In", "In", "In", "Ga", "P", "Ga", "P", "Ga", "P", "Ga", "P", "P", "P", "In", "In", "In", "P", "In", "P", "Pt", "In", "In", "Pt", "In", "Pt", "In", "In", "In", "In", "Pt", "Pt", "In", "In", "In", "In", "In", "Pt", "In", "In", "In", "In", "In", "In", "Pt", "Pt", "Pt", "In", "In", "In", "In", "In", "In", "Pt", "Pt", "Pt", "In", "In", "In", "In", "In", "In", "Pt", "Pt", "Pt"], "cartesian_positions_angstrom": [[3.688, 8.164, -16.599], [3.735, 5.376, -16.55], [6.344, 7.112, -16.61], [3.665, 11.048, -16.49], [1.052, 9.179, -16.534], [6.446, 1.477, -16.485], [1.027, 0.546, -16.445], [6.432, 4.372, -16.466], [1.08, 3.441, -16.392], [4.88, 3.22, -14.667], [5.148, 9.217, -14.639], [2.28, 7.178, -14.448], [7.62, 8.124, -14.44], [2.356, 1.363, -14.249], [2.522, 4.453, -14.227], [7.769, 5.38, -14.227], [7.648, 11.088, -14.198], [4.984, 0.533, -14.034], [4.341, 10.392, -12.138], [2.264, 8.786, -12.114], [3.908, 4.382, -12.117], [5.753, 2.444, -12.021], [6.301, 8.573, -11.992], [1.84, 2.892, -11.889], [7.695, 4.209, -11.91], [0.209, 10.234, -11.83], [1.98, 7.048, -10.171], [3.952, 5.714, -10.128], [5.976, 7.01, -10.059], [7.956, 5.687, -10.051], [2.078, 1.294, -9.953], [4.082, 11.382, -9.951], [6.042, 1.262, -9.853], [0.071, 11.46, -9.847], [1.995, 8.49, -8.065], [5.997, 8.549, -8.028], [2.047, 2.888, -7.985], [6.012, 2.93, -7.968], [4.012, 4.467, -8.045], [0.037, 4.434, -8.007], [3.979, 10.066, -7.987], [0.017, 10.07, -7.946], [8.004, 0.0, -6.003], [6.003, 7.021, -6.003], [8.004, 5.714, -6.003], [6.003, 1.308, -6.003], [4.002, 0.0, -6.003], [2.001, 7.021, -6.003], [4.002, 5.714, -6.003], [2.001, 1.308, -6.003], [8.004, 10.119, -4.002], [6.003, 8.57, -4.002], [8.004, 4.406, -4.002], [6.003, 2.857, -4.002], [4.002, 10.119, -4.002], [2.001, 8.57, -4.002], [4.002, 4.406, -4.002], [2.001, 2.857, -4.002], [8.004, 0.0, -2.001], [6.003, 7.021, -2.001], [8.004, 5.714, -2.001], [6.003, 1.308, -2.001], [4.002, 0.0, -2.001], [2.001, 7.021, -2.001], [4.002, 5.714, -2.001], [2.001, 1.308, -2.001], [8.004, 10.119, 0.0], [6.003, 8.57, 0.0], [8.004, 4.406, 0.0], [6.003, 2.857, 0.0], [4.002, 10.119, 0.0], [2.001, 8.57, 0.0], [4.002, 4.406, 0.0], [2.001, 2.857, 0.0], [8.004, 0.0, 2.001], [6.003, 7.021, 2.001], [8.004, 5.714, 2.001], [6.003, 1.308, 2.001], [4.002, 0.0, 2.001], [2.001, 7.021, 2.001], [4.002, 5.714, 2.001], [2.001, 1.308, 2.001], [8.004, 10.119, 4.002], [6.003, 8.57, 4.002], [8.004, 4.406, 4.002], [6.003, 2.857, 4.002], [4.002, 10.119, 4.002], [2.001, 8.57, 4.002], [4.002, 4.406, 4.002], [2.001, 2.857, 4.002], [8.004, 0.0, 6.003], [6.003, 7.021, 6.003], [8.004, 5.714, 6.003], [6.003, 1.308, 6.003], [4.002, 0.0, 6.003], [2.001, 7.021, 6.003], [4.002, 5.714, 6.003], [2.001, 1.308, 6.003], [4.014, 10.067, 7.944], [7.976, 10.063, 7.984], [4.034, 4.431, 8.005], [8.009, 4.466, 8.044], [2.004, 2.929, 7.968], [6.045, 2.887, 7.985], [1.99, 8.548, 8.028], [5.992, 8.488, 8.065], [4.065, 11.458, 9.843], [2.031, 1.257, 9.849], [0.072, 11.377, 9.949], [6.073, 1.29, 9.95], [3.946, 5.682, 10.047], [1.966, 7.004, 10.054], [7.945, 5.71, 10.127], [5.973, 7.043, 10.168], [4.202, 10.229, 11.823], [3.684, 4.2, 11.903], [5.834, 2.885, 11.887], [2.293, 8.564, 11.987], [1.741, 2.436, 12.017], [7.903, 4.375, 12.114], [6.254, 8.779, 12.112], [0.329, 10.383, 12.133], [0.973, 0.515, 14.028], [3.636, 11.067, 14.196], [3.76, 5.364, 14.222], [6.518, 4.438, 14.222], [6.348, 1.344, 14.24], [3.613, 8.108, 14.433], [6.276, 7.163, 14.44], [1.136, 9.196, 14.629], [0.868, 3.2, 14.665], [5.077, 3.422, 16.385], [2.425, 4.354, 16.458], [5.025, 0.526, 16.437], [2.441, 1.459, 16.475], [5.05, 9.16, 16.526], [7.662, 11.029, 16.482], [2.338, 7.094, 16.603], [7.734, 5.359, 16.542], [7.685, 8.146, 16.591], [3.772, 5.276, 18.691], [6.388, 1.535, 18.656], [1.096, 9.178, 18.731], [6.305, 7.138, 18.742], [1.036, 3.354, 18.679], [3.693, 10.979, 18.702], [6.388, 4.325, 18.703], [1.043, 0.544, 18.679], [3.707, 8.153, 18.757], [7.762, 5.288, 20.902], [2.431, 1.502, 20.901], [5.12, 9.178, 20.902], [2.328, 7.106, 20.903], [5.019, 3.349, 20.902], [7.685, 11.005, 20.902], [2.386, 4.31, 20.902], [5.077, 0.543, 20.902], [7.724, 8.14, 20.902], [3.773, 5.276, 23.113], [6.39, 1.535, 23.147], [1.098, 9.179, 23.072], [6.307, 7.139, 23.065], [1.038, 3.355, 23.127], [3.696, 10.98, 23.104], [6.389, 4.325, 23.102], [1.045, 0.544, 23.124], [3.71, 8.155, 23.05]]}}], "notes_on_the_results": {"notes": ["the search could add or remove atoms at the chemical potentials given, as if from a reservoir, and the interface energy includes what that gained; had the two crystals been their only source, with pure elements left over or the alloy's proportions shifted, the same cells would give 0.86 J/m², or less if those elements reacted in turn"]}, "run_times": ["structure search with the learned potential PET-MAD, 2 runs (165 to 167 atoms): 596 to 814 s each on 16 vCPUs (AMD EPYC).", "r²SCAN relaxation in our DFT code, 2 runs (165 to 167 atoms): 169 to 211 s each on 16 vCPUs (AMD EPYC).", "r²SCAN single point in our DFT code (165 atoms): 775 s on 16 vCPUs (AMD EPYC).", "r²SCAN single point in our DFT code (167 atoms): 155 s on 16 vCPUs (AMD EPYC)."]}